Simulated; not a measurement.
{"formula": "Ta14AuS2", "space_group": "R-3", "property": "orbital make-up of the electronic states", "method": {"name": "r²SCAN, with Löwdin's projections of the states", "program": "our DFT code", "known_error": "In our tests on 61 crystals, our DFT code and VASP agreed within 0.05 eV on a centre and 1 point on a share nine times in ten, but another choice of orbitals often changes a share by 10 to 60% of itself, and typically moves a centre by 0.1 eV, or by 0.3 for an early metal's d and 0.7 for a metal's p."}, "notes": ["Our DFT code projects the states on free atoms' orbitals, made orthogonal by Löwdin's method, and our own script averages over energy, so counts and shares are approximate.", "A shell's centre is the mean energy of the middle 80% of its filled states, over all its element's atoms, and its marks are the means around their 10% and 90% points. Its count includes its share of the bonds, so a formally empty shell has one too.", "Energies are from the Fermi level, and states are counted down to −12 eV, or −17 for Ta 5d and S 3p. A shell may have gaps between its marks, so its centre is a mean and needn't be a level. Weight in a distant band can pull a mark far out, and the centre too.", "Densities of states are of both spins, and are converged to about 5%, except beside narrow peaks and in dips. Those at the Fermi level are averaged over about 0.1 eV, so beside a steep edge they take in its tail.", "The rest of the states lies in shells that aren't named, such as most elements' outer s, or in no orbital, as between the atoms. Most metals' empty p shells aren't projected on, so their neighbours' counts and shares take in part of that weight.", "These states are calculated without spin–orbit coupling, which would split Au 5d and Ta 5d."], "values": {"filled_shells": {"Ta 5d": {"electrons_per_atom": 4.0, "centre_eV": -2.22, "lower_mark_eV": -5.4, "upper_mark_eV": -0.6}, "Au 5d": {"electrons_per_atom": 9.3, "centre_eV": -5.91, "lower_mark_eV": -6.2, "upper_mark_eV": -4.1}, "S 3p": {"electrons_per_atom": 4.2, "centre_eV": -6.96, "lower_mark_eV": -8.0, "upper_mark_eV": -3.4}}, "states_at_the_fermi_level_per_eV_per_atom": 0.68, "mean_states_per_eV_per_atom_in_ranges_from_the_fermi_level": {"−1.5 to 0 eV": 0.87, "−0.3 to 0 eV": 0.64, "0 to 0.3 eV": 0.62, "0 to 1.5 eV": 0.62}, "shares_at_the_fermi_level_percent": {"Ta 5d": 86, "Au 5d": 2, "S 3p": 1, "the rest": 10}, "states_at_the_fermi_level_per_eV_per_atom_of_its_element": {"Ta 5d": 0.71, "Au 5d": 0.25, "S 3p": 0.068}}, "structure": {"cell": {"a": 7.437, "c": 18.39}, "sites": [["Ta", "6c", 0, 0, 0.4198], ["Ta", "18f", 0.0057, 0.2598, 0.7046], ["Ta", "18f", 0.0337, 0.7639, 0.1249], ["Au", "3a", 0, 0, 0], ["S", "6c", 0, 0, 0.2111]], "relaxed_in": "r²SCAN", "starting_structure": "a calculated one from the Materials Cloud three-dimensional crystals database, as copied in the data set Massive Atomic Diversity"}, "ground_state": {"method": "r²SCAN", "program": "our DFT code", "energy_above_hull_meV_per_atom": 3, "magnetic_order": "none"}, "notes_on_the_results": {"notes": ["Within 1.5 eV of the Fermi level the density of states, per eV and atom and averaged over about 0.1 eV, is highest (1.24) at −1.15 eV. Within 1.5 eV of the Fermi level it is lowest (0.53) at +0.30 eV."]}, "run_times": {"this_property": ["Our DFT code, r²SCAN single point with density of states (17 atoms, 6×6×6 k-mesh, 11×11×11 k-mesh for the density of states): 41 s on 16 vCPUs (AMD EPYC)."]}}